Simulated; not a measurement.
{"formula": "Ag2CuSiSe4", "space_group": "I-4", "property": "relaxed structure and formation energy", "method": {"name": "r²SCAN", "program": "dft", "known_error": "On compounds other than oxides and halides in our tests, it missed measured formation enthalpies by 0.06 eV per atom and volumes by 1.6% on average. Its competing phases and elements may have used any of our builds. Put on one zero, their energies agreed within 0.13 meV per atom in nine of ten, but about one magnetic run in fifty ended in another state."}, "notes": ["A learned potential took the relaxation's first steps, and DFT finished it. No distortion of lower symmetry was looked for, except any that an order of spins or orbitals brings, so the crystal may be unstable against one.", "The hull is built from a list of measured and predicted phases of these elements, in the same method. Most of those were relaxed by a learned potential and then loosely by DFT, which in a few left the potential's cell as it was.", "In our tests the cohesive energies of 22 transition metals missed by 0.4 eV per atom on average, and a compound carries its elements' errors in proportion.", "The states at the Fermi level are averaged over about 0.1 eV.", "A label such as Ag1 counts that element's sites, in the structure's order.", "The formation energy is relative to fcc Ag, fcc Cu, diamond Si and trigonal Se.", "Our list of phases has no other structure of this formula, so none was compared."], "structure": {"cell": {"a": 5.869, "c": 10.854}, "sites": [["Ag", "2a", 0, 0, 0], ["Ag", "2c", 0, 0.5, 0.25], ["Cu", "2b", 0, 0, 0.5], ["Si", "2d", 0, 0.5, 0.75], ["Se", "8g", 0.2085, 0.2592, 0.6273]], "relaxed_in": "r²SCAN", "before_relaxation": {"source": "a calculated one from the Alexandria database", "space_group": "I-4", "cell": {"a": 5.912, "c": 11.058}, "sites": [["Ag", "2a", 0, 0, 0], ["Ag", "2c", 0, 0.5, 0.25], ["Cu", "2b", 0, 0, 0.5], ["Si", "2d", 0, 0.5, 0.75], ["Se", "8g", 0.2093, 0.2592, 0.6275]]}}, "values": {"formation_energy_eV_per_atom": -0.295, "energy_above_hull_meV_per_atom": 24, "cohesive_energy_eV_per_atom": 3.35, "band_gap_eV": 0.0, "states_at_fermi_level_per_eV_per_atom": 0.98, "unenhanced_sommerfeld_coefficient_mJ_per_K2_per_mol_of_atoms": 2.3, "density_g_per_cm3": 5.54, "volume_Å3_per_atom": 23.36, "magnetic_order": "none", "list_of_orders": [{"order": "parallel spins", "energy_meV_per_magnetic_atom": -2.4}, {"order": "no moments", "energy_meV_per_magnetic_atom": 0}], "dimensions_of_bonding": 3, "is_polar": false, "nearest_neighbours_Å": {"Si–Se": 2.29, "Cu–Se": 2.39, "Ag–Se": 2.61}, "neighbours": {"Ag1": "4 Se at 2.61 Å [AgSe₄ tetrahedron, angles 106 to 116°]", "Ag2": "4 Se at 2.65 Å [AgSe₄ tetrahedron, angles 105 to 120°]", "Cu": "4 Se at 2.39 Å [CuSe₄ tetrahedron]", "Si": "4 Se at 2.29 Å [SiSe₄ tetrahedron]", "Se": "1 Si at 2.29 Å, 1 Cu at 2.39 Å and 2 Ag at 2.61 and 2.65 Å"}, "shortest_distances_of_other_pairs_Å": {"Ag–Ag": 4.0, "Ag–Cu": 4.0, "Ag–Si": 4.0, "Cu–Si": 4.0}, "lowest_mixture_of_other_formulas": [{"formula": "Ag8SiSe6", "space_group": "Pmn2_1", "share_of_atoms": 0.469, "formation_energy_eV_per_atom": -0.249, "structure_is_from": "Alexandria"}, {"formula": "Cu3SiSe4", "space_group": "I-42m", "share_of_atoms": 0.333, "formation_energy_eV_per_atom": -0.36, "structure_is_from": "OQMD"}, {"formula": "SiSe2", "space_group": "P2_1/c", "share_of_atoms": 0.156, "formation_energy_eV_per_atom": -0.526, "structure_is_by_analogy": true}, {"formula": "Se", "share_of_atoms": 0.042}], "energy_above_that_mixture_meV_per_atom": 24}, "notes_on_the_results": {"notes": ["Through its 4 Se, each Ag shares corners with 4 Ag (Ag–Se–Ag 99°), 4 Cu and 4 Si. Through its 4 Se, Cu shares corners with 8 Ag and 4 Si. Through its 4 Se, Si shares corners with 8 Ag and 4 Cu.", "The SiSe₂ in the mixture lies 9 meV per atom below a measured form, which is in space group Ibam (COD 2107125).", "This is the lowest state found from five collinear starts. The list's distances and energies, per Cu, are from rougher runs with fewer k-points, on the structure relaxed from parallel spins. With the two compared states relaxed and with the full k-points, the lowest of them loses its moments."]}, "run_times": {"relaxation_and_ground_state": ["The learned potential PET-MAD, first guess at the structure, which DFT may not use (8 atoms): 16 s on 4 vCPUs (AMD EPYC).", "r²SCAN single point, 7 runs (8 atoms): from 8 s (6×6×6 k-mesh, light settings) to 21 s (576 k-points) on 4 vCPUs (AMD EPYC), summing to 1.7 min.", "r²SCAN single point, 4 runs (spin-polarised): from 15 s (16 atoms, 100 k-points, light settings) to 54 s (16 atoms, 108 k-points, light settings) on 16 vCPUs (AMD EPYC), summing to 2.2 min.", "r²SCAN relaxation (8 atoms, 200 k-points, 5 steps): 11 s on 16 vCPUs (AMD EPYC).", "r²SCAN single point with band energies (8 atoms, 245 k-points, bands at 168 k-points): 20 s on 16 vCPUs (AMD EPYC).", "Together these used 51 vCPU-minutes."]}}